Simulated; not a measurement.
{"formula": "KBeGaBr4", "space_group": "P2_1/m", "property": "electric field gradients and quadrupole couplings", "method": {"name": "r²SCAN+rVV10", "program": "dft", "known_error": "In our tests on 74 crystals, 83 quadrupole couplings of various elements lay typically 10% from the measured ones, and within 25% four times in five, though small ones can be far off."}, "notes": ["The gradients are for atoms at rest. Vzz is the tensor's principal value of largest size. A coupling is the size of eQVzz/h, for the isotope's tabulated quadrupole moment Q (Stone, IAEA, INDC(NDS)-0833, 2021). A site's number counts its element's sites in the structure's order.", "The remaining notes are on the crystal's structure and ground state.", "The gap of a halide in r²SCAN+rVV10 is typically 25 to 35% too narrow, by our tests."], "caution": "Some of these results are doubtful; see the notes after them.", "values": {"sites": {"K": {"Vzz_1e21_V_per_m2": -1.08, "asymmetry": 0.59, "isotope": "39K", "quadrupole_coupling_size_MHz": 1.58, "highest_NQR_line_MHz": 0.834}, "Be": {"Vzz_1e21_V_per_m2": -0.072, "asymmetry": 1.0, "isotope": "9Be", "quadrupole_coupling_size_MHz": 0.093, "highest_NQR_line_MHz": 0.053}, "Ga": {"Vzz_1e21_V_per_m2": -0.94, "asymmetry": 0.83, "isotope": "69Ga", "quadrupole_coupling_size_MHz": 3.87, "highest_NQR_line_MHz": 2.14}, "Br1": {"Vzz_1e21_V_per_m2": 21.7, "asymmetry": 0.24, "Vzz_axis": "towards a neighbouring Be", "isotope": "79Br", "quadrupole_coupling_size_MHz": 162, "highest_NQR_line_MHz": 81.9}, "Br2": {"Vzz_1e21_V_per_m2": 18.3, "asymmetry": 0.08, "Vzz_axis": "towards a neighbouring Be", "isotope": "79Br", "quadrupole_coupling_size_MHz": 137, "highest_NQR_line_MHz": 68.4}, "Br3": {"Vzz_1e21_V_per_m2": 10.7, "asymmetry": 0.56, "Vzz_axis": "towards a neighbouring Be", "isotope": "79Br", "quadrupole_coupling_size_MHz": 80.2, "highest_NQR_line_MHz": 42.2}}}, "structure": {"cell": {"a": 6.716, "b": 7.014, "c": 8.988, "beta": 108.52}, "sites": [["K", "2e", 0.2046, 0.25, 0.032], ["Be", "2e", 0.8048, 0.25, 0.2233], ["Ga", "2e", 0.271, 0.25, 0.5612], ["Br", "2e", 0.5839, 0.25, 0.3544], ["Br", "2e", 0.6605, 0.25, 0.968], ["Br", "4f", 0.0175, 0.0037, 0.2912]], "relaxed_in": "r²SCAN+rVV10", "starting_structure": "a calculated one from the Alexandria database"}, "ground_state": {"method": "r²SCAN+rVV10", "program": "dft", "energy_above_hull_meV_per_atom": 56, "magnetic_order": "none"}, "notes_on_the_results": {"notes": ["By Löwdin's projections, Br1's p orbital along the axis of Vzz holds 1.62 electrons, and the two across it 1.88 each on average; Br2's p orbital along the axis of Vzz holds 1.66 electrons, and the two across it 1.90 each on average; Br3's p orbital along the axis of Vzz holds 1.68 electrons, and the two across it 1.83 each on average. These counts move charge from anions to cations, so they compare only between sites with like neighbours, and to about 0.03 electron. In our tests such counts followed large changes of a gradient, but not always those of about 10%.", "Where the asymmetry is near 1, Vzz's sign and axis say little."]}, "run_times": {"this_property": ["r²SCAN+rVV10 single point with electric field gradients (14 atoms, 96 k-points): 5 s on 16 vCPUs (AMD EPYC).", "r²SCAN+rVV10 single point (14 atoms, 96 k-points): 13 s on 16 vCPUs (Intel Xeon).", "Together these used 4.8 vCPU-minutes."]}}